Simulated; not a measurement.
{"formula": "RbBiCoCl6", "space_group": "C2", "property": "effective masses", "method": {"name": "r²SCAN+U+rVV10 without spin–orbit coupling or phonons, as the bare bands' conductivity masses, averaged over each edge's carriers at 300 K", "program": "The DFT code and BoltzTraP2 26.3.1"}, "notes": ["A carrier's mass is the harmonic mean over directions.", "The distance to the next band is the least at one k-point, among the states within 0.1 eV of the edge.", "A density-of-states mass is that of one band with both spins which would hold as many carriers.", "Spin–orbit coupling on its heavy atoms can change the masses markedly.", "The moments are held in their order, which a real crystal may have lost at 300 K. Another order, even of nearly the same energy, can halve or double a heavy mass.", "Values are capped at 50 mₑ. A heavier mass is only rough, and the interpolation's noise can make it far too light.", "These masses can depend strongly on the U, and with the same U two codes differed by a quarter in one of our tests. Real carriers in such a crystal may hop as small polarons, which are left out.", "Coordinates of k are in the reciprocal axes of the conventional cell.", "The remaining notes are on the crystal's structure and ground state.", "The crystal's structure is within 0.1 Å of space group P312.", "In our tests on five chlorides and bromides, the gap in r²SCAN with a U was up to 1.5 eV too narrow.", "With spin–orbit coupling a gap in r²SCAN+U+rVV10 is usually too narrow, so it needn't be nearer the real one than the gap without.", "r²SCAN+U+rVV10 can choose the wrong magnetic order, or give one to a crystal that really has none.", "With a U, an order of the d orbitals can distort a crystal far more than it really does."], "caution": "Some of these results are doubtful; see the notes after them.", "values": {"electron_mass_mₑ": "over 50", "electron_masses_by_direction_mₑ": {"along b": "over 50", "at 12° from the normal to the bc plane": "over 50", "at 12° from c": "over 50"}, "electron_density_of_states_mass_mₑ": 18, "effective_density_of_conduction_states_at_300_K_per_cm3": 1.9e+21, "conduction_bottom_at": "Γ", "distance_to_the_next_conduction_band_of_its_spin_eV": 0.53, "distance_to_the_conduction_bottom_of_the_other_spin_eV": 0.99, "hole_mass_mₑ": 6.8, "hole_masses_by_direction_mₑ": {"along b": 5.5, "at 13° from c": 6.9, "at 13° from the normal to the bc plane": 8.8}, "hole_density_of_states_mass_mₑ": 4.8, "effective_density_of_valence_states_at_300_K_per_cm3": 2.6e+20, "valence_top_at": "near k = (0.14, 0.01, −0.5)", "distance_to_the_next_valence_band_of_its_spin_eV": 0.38, "distance_to_the_valence_top_of_the_other_spin_eV": 0.17}, "structure": {"cell": {"a": 6.706, "b": 11.704, "c": 7.041, "beta": 90.07}, "sites": [["Rb", "2a", 0, 0, 0], ["Bi", "2b", 0, 0.3338, 0.5], ["Co", "2b", 0, 0.6665, 0.5], ["Cl", "4c", 0.1251, 0.5141, 0.7111], ["Cl", "4c", 0.162, 0.8081, 0.708], ["Cl", "4c", 0.2049, 0.1775, 0.7079]], "relaxed_in": "r²SCAN+U+rVV10 (U = 2.3 eV on Co)", "starting_structure": "a calculated one from the Alexandria database"}, "ground_state": {"method": "r²SCAN+U+rVV10", "program": "dft", "energy_above_hull_meV_per_atom": 40, "magnetic_order": "ferromagnetic", "kind_of_order_is_decided_in_this_method": false}, "notes_on_the_results": {"notes": ["The conduction band comes within 0.02 eV of its bottom at a point near k = (0.14, 0.01, −0.5) too.", "Electrons, whose edge lies at Γ: 55 mₑ along b, 120 at 12° from the normal to the bc plane and 350 at 12° from c, with a harmonic mean of 100. Their band comes within 0.02 eV of that edge at a point near k = (0.14, 0.01, −0.5), where the gap counts as direct. Their density-of-states mass, that of one band with both spins which would hold as many carriers as all their valleys do, is 18.0 mₑ. At the edge's own wavevector, the next band of its spin lies 0.71 eV higher. Among the states within 0.1 eV of the edge, that vertical distance falls to about 0.53 eV. The other spin's edge lies about 0.99 eV higher.", "The remaining notes are on the crystal's structure and ground state.", "The crystal's relaxation began in space group P312 with 9 atoms in the primitive cell, and didn't keep that symmetry.", "The magnetic order is undecided, since the lowest states are too close to rank with confidence."], "on_the_method": {"known_error": "We have no test on magnets or on bands as narrow as its electrons' and holes', whose masses depend strongly on the functional and the U, and whose real carriers often hop as small polarons."}}, "run_times": {"this_property": ["r²SCAN+U+rVV10 single point with band energies, 5 runs (9 atoms, 180 k-points, spin-polarised): from 16 s (bands at 1 k-point) to 52 s (bands at 280 k-points) on 16 vCPUs (Intel Xeon), summing to 3.2 min.", "BoltzTraP2, band interpolation and Boltzmann transport (9 atoms, 6 bands, 299 irreducible k-points): 3 s on 4 vCPUs (AMD EPYC).", "Together these used 52 vCPU-minutes."]}}